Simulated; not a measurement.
{"formula": "BiGaO2S", "space_group": "P4mm", "property": "infrared spectrum", "method": {"name": "r²SCAN, from the harmonic vibrations at Γ and the Born charges", "program": "dft", "known_error": "In our tests of r²SCAN on 200 measured infrared and Raman lines of 41 crystals, half of the frequencies were within 1.6% and nine in ten within 7%, soft ones worst, but no intensity was compared with a measurement."}, "notes": ["By symmetry, the optical modes are B1, seen in Raman spectra alone; and 3A1 + 4E, seen in both Raman and infrared spectra.", "Only a few kinds of bond are examined in naming a mode's motion, so it may also stretch others.", "The lines are at their harmonic, transverse frequencies. Stability away from Γ wasn't calculated. Intensities are areas, averaged over directions and for a mole of the formula as it's written. A relative one has the largest as 100, and is null where symmetry forbids the line. Brackets give the direction of the field that is absorbed. Only the main shares of the kinetic energy are given.", "r²SCAN can greatly overstate the polar distortion of a salt of Pb or Bi, and the frequencies and the static permittivity may then be well off.", "The values leave out spin–orbit coupling."], "caution": "The crystal's structure or ground state is in some doubt; see the notes after the results.", "values": {"infrared_active_lines": 7, "strongest_line_cm-1": 305, "its_intensity_km_per_mol": 1989, "total_intensity_km_per_mol": 4592, "highest_polar_longitudinal_frequency_cm-1": 524, "lines": [{"frequency_cm-1": 106, "symmetry": "E (⊥ c)", "relative_intensity": 25, "raman_active": true, "kinetic_energy": "Ga 43%, Bi 38%"}, {"frequency_cm-1": 167, "symmetry": "E (⊥ c)", "relative_intensity": 41, "raman_active": true, "kinetic_energy": "S 75%, Ga 23%"}, {"frequency_cm-1": 204, "symmetry": "A1 (∥ c)", "relative_intensity": 2, "raman_active": true, "kinetic_energy": "Bi 37%, Ga 36%, S 23%"}, {"frequency_cm-1": 305, "symmetry": "E (⊥ c)", "relative_intensity": 100, "raman_active": true, "kinetic_energy": "O 81%", "motion": "stretches Ga–O"}, {"frequency_cm-1": 327, "symmetry": "B1", "relative_intensity": null, "raman_active": true, "kinetic_energy": "O 100%"}, {"frequency_cm-1": 336, "symmetry": "A1 (∥ c)", "relative_intensity": 52, "raman_active": true, "kinetic_energy": "Ga 43%, S 32%, O 25%"}, {"frequency_cm-1": 444, "symmetry": "A1 (∥ c)", "relative_intensity": 8, "raman_active": true, "kinetic_energy": "O 62%, S 36%"}, {"frequency_cm-1": 519, "symmetry": "E (⊥ c)", "relative_intensity": 2, "raman_active": true, "kinetic_energy": "O 99%", "motion": "stretches Ga–O"}]}, "structure": {"cell": {"a": 3.781, "c": 5.647}, "sites": [["Bi", "1a", 0, 0, 0], ["Ga", "1b", 0.5, 0.5, 0.3658], ["O", "2c", 0.5, 0, 0.246], ["S", "1b", 0.5, 0.5, 0.7605]], "relaxed_in": "r²SCAN", "starting_structure": "a calculated one from the Open Quantum Materials Database"}, "ground_state": {"method": "r²SCAN", "program": "dft", "energy_above_hull_meV_per_atom": 73, "magnetic_order": "none"}, "notes_on_the_results": {"notes": ["The Born charges, as means over directions and each element's atoms, are 5.03 for Bi, 3.33 for Ga, −2.91 for O and −2.55 for S. A line's dipole needn't follow from the mean Born charges, since their principal values run from 3.33 to 5.88 for Bi and from 2.89 to 4.19 for Ga.", "The remaining notes are on the crystal's structure and ground state.", "Spin–orbit coupling narrows the gap in r²SCAN little, if at all. In our tests on such compounds of Pb, Bi or Po, that gap was typically 20 to 30% narrower than HSE06's, which may itself be too wide."]}, "run_times": {"this_property": ["r²SCAN DFPT Γ-point phonons, permittivity and Born charges with their ground state (5 atoms, 245 k-points, further k-points of its own for the field's response): 53 s on 4 vCPUs (Intel Xeon)."]}}